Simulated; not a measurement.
{"material": "amorphous SiO₂/largely crystalline HfO₂ with an oxide layer of 50% W and 50% Zr, at 10.9×10¹⁴ cations/cm²", "family": "thinner and thicker dipole layers between amorphous silica and largely crystalline hafnia", "design": {"dopant": "Zr", "codopant": "W", "share": 50, "cations": 12}, "added_cations_1e14_per_cm2": {"W": 5.44, "Zr": 5.44}, "method": "Learned potentials made this structure. NEP89 quenched the two films, and PET-MAD relaxed them, and then, with every mass set to 25 u, melted the middle of the stack at 5000 K, held it at 3200 K for 4.5 ps, cooled it to 1400 K in 9 ps and then to 100 K, and relaxed it. r²SCAN at 500 eV (PAW, Γ point, dipole correction) then relaxed it for up to 12 steps, towards 0.12 eV/Å. Atoms tagged 0 stayed where the potentials put them, and those tagged 2 moved as one body. The undoped stacks' and crystalline oxides' values were calculated beforehand in the DFT code, with the same PAW files. A threshold shift is the vacuum step of a blank, which is the same stack with a layer of HfO₂, less this stack's. The blank's layer has as many cations as this one. What HSE06 adds to the blank is taken from a blank with eight. No cell was tested for whether bonds still join the silica to the hafnia.", "check_against_measurements": "At this dose the method failed its check. With La, Al and Y, mean shifts from the blank were 0.37 V off, where predicting no shift gives 0.29, though the three came out in the measured order. From the stack with no layer, which wasn't the check's zero, they were 0.20 V off. The measured values were interpolated or scaled from other doses, and the other elements and quantities are unchecked at this one. No measured shift was compared for W. No measured shift was compared for Zr.", "limits": "There is no silicon channel, gate metal or fixed charge, and the layer was put at the interface by hand. The potentials have no explicit long-range electrostatics. PET-MAD's energies favour large dipoles more than r²SCAN's do, so it probably exaggerates differences between layers. The slab's free faces can set its gap. The melt's height is fixed by an assumed volume for each oxide, which the added thickness mostly repeats.", "note": "This is one small glass. Its step scatters from glass to glass by 0.6 to 1.2 V, depending on the layer, so only the mean of many is a prediction. A state's shares are as the DFT code divides it among the atoms, and another division would give other shares.", "zero_of_the_shifts": "The blank only adds HfO₂ to HfO₂, which should shift nothing, yet its vacuum step lies 0.41 ± 0.05 V from that of the stack with no layer, for an unknown cause. So the zero of these shifts is unsure by about that much, and those from the blank were mostly more negative than the measured ones. This layer's mean shift is negative from the blank and positive from the stack with no layer, so the calculation doesn't show which way it moves a threshold.", "threshold_shift_of_all_cells_V": {"mean": -0.16, "standard_error": 0.068, "cells": 128, "mean_from_the_stack_with_no_layer": 0.25}, "r2SCAN": {"vacuum_step_hafnia_less_silica_eV": -1.405, "slab_gap_eV": 3.271, "highest_filled_state_shares": {"Si": 0.0, "O": 0.95, "Hf": 0.04, "Zr": 0.0, "W": 0.0}, "lowest_empty_state_shares": {"Si": 0.0, "O": 0.39, "Hf": 0.02, "Zr": 0.03, "W": 0.55}, "threshold_shift_V": -0.356, "largest_force_left_eV_per_angstrom": 0.104, "dopants": {"W": {"effective_coordination_number": 4.08, "oxygen_bond_angstrom": 1.801, "share_of_its_oxygens_on_Si": 0.12, "share_of_its_oxygens_on_Hf": 0.29}, "Zr": {"effective_coordination_number": 5.05, "oxygen_bond_angstrom": 2.057, "share_of_its_oxygens_on_Si": 0.21, "share_of_its_oxygens_on_Hf": 0.39}}, "Si_O_Si_bridges": 43, "oxygens_on_one_Si": 10, "O_O_bonds": 0}, "structure_from_the_learned_potentials": {"cell_angstrom": [10.5, 10.5, 32.0], "elements": "Si O O Si O O O O O O O O O O Si O O O O Si O Si O Si O O O Si O O Si O Si Si O O O O O Si O O Si Si Si Si Si O O O O O O Si Si O O O Si Si Si Si O O O O O O Si Si O O O O Hf O O Hf Hf O O Hf O O O O O Hf Hf O O Hf Hf O O Hf O O O O O Hf O O O Hf Hf Hf O O Hf O O O Hf O O O O O O O O Hf O Hf Hf Hf Hf O O O O O O O O Hf Hf Hf Hf O O O Zr O Zr O O W O O O O O O O O O O Zr W O O O Zr W O O O O O O O W O Zr O W O O O W O Zr O", "tags": "100111110011010010000000101011011001100100010100000110010011110011111001221221222221111112221121211121212221121212221122112211212111221212221111111111111111111111111111111111111111111111", "positions_angstrom": [[5.64, 5.388, 10.047], [6.033, 1.217, 6.449], [3.886, 8.082, 8.765], [3.25, 4.361, 11.954], [3.756, 0.116, 13.184], [9.518, 4.45, 11.718], [0.049, 0.071, 9.731], [7.032, 4.625, 10.425], [4.447, 2.524, 8.175], [1.002, 2.716, 5.412], [3.054, 2.772, 12.325], [7.929, 2.494, 11.684], [8.086, 0.843, 8.134], [1.495, 8.19, 9.93], [3.244, 1.565, 8.705], [6.092, 9.52, 7.981], [1.767, 4.973, 11.586], [9.304, 9.105, 8.183], [6.905, 5.936, 6.177], [1.547, 9.244, 6.016], [5.449, 5.414, 8.428], [9.769, 4.477, 8.644], [0.288, 3.91, 7.544], [2.596, 6.413, 6.139], [4.574, 4.219, 18.166], [10.462, 9.365, 5.736], [8.098, 10.351, 10.48], [6.982, 0.121, 7.151], [3.729, 5.158, 13.267], [4.357, 4.666, 10.773], [2.14, 1.703, 6.027], [0.804, 1.502, 12.239], [5.706, 8.224, 11.537], [4.805, 9.402, 8.952], [7.857, 9.764, 6.083], [9.052, 3.292, 9.437], [4.715, 7.915, 12.767], [8.753, 5.523, 7.954], [1.642, 5.239, 5.541], [2.277, 1.583, 11.489], [5.622, 3.816, 6.276], [9.032, 7.354, 6.12], [8.516, 5.862, 6.39], [7.646, 10.322, 12.044], [4.952, 2.414, 6.625], [0.049, 0.212, 12.928], [9.152, 8.893, 6.548], [4.192, 6.049, 6.119], [2.104, 0.169, 5.475], [2.278, 7.878, 5.434], [9.487, 4.816, 5.529], [2.611, 2.232, 10.025], [2.415, 0.012, 10.951], [5.515, 5.344, 6.792], [2.284, 7.912, 8.516], [5.238, 9.402, 10.508], [2.138, 6.531, 7.694], [2.01, 1.713, 7.663], [9.015, 10.395, 9.151], [1.089, 9.627, 10.605], [0.273, 5.438, 11.247], [8.319, 3.73, 10.808], [3.814, 0.082, 8.543], [1.738, 9.137, 7.619], [0.109, 5.457, 9.654], [8.937, 0.229, 12.978], [5.88, 6.877, 10.644], [7.105, 8.778, 12.181], [7.74, 3.144, 16.501], [0.465, 4.179, 5.954], [3.65, 2.209, 5.677], [8.922, 4.112, 16.99], [7.286, 10.054, 26.522], [2.038, 3.043, 26.539], [7.211, 8.27, 22.453], [2.038, 10.048, 26.527], [4.481, 6.54, 26.588], [2.312, 8.142, 22.486], [5.91, 3.044, 25.048], [9.725, 3.047, 26.585], [7.285, 3.051, 26.515], [0.665, 10.049, 25.055], [9.727, 6.55, 26.579], [3.531, 6.654, 22.679], [9.832, 8.208, 19.673], [6.342, 8.68, 20.671], [3.394, 2.841, 23.064], [4.913, 10.16, 20.513], [10.31, 6.617, 21.056], [2.037, 6.55, 26.538], [4.481, 3.038, 26.583], [0.667, 3.05, 25.064], [3.154, 4.708, 22.468], [0.46, 7.978, 17.145], [10.05, 4.798, 24.77], [10.11, 0.279, 21.374], [2.074, 8.296, 24.575], [0.958, 10.035, 22.85], [6.017, 10.059, 22.922], [9.762, 2.617, 19.272], [7.322, 8.298, 24.57], [7.757, 2.147, 19.574], [10.048, 8.3, 24.764], [0.631, 6.95, 22.899], [2.077, 4.801, 24.582], [8.58, 8.299, 26.152], [3.33, 1.291, 26.161], [7.2, 1.184, 22.518], [8.546, 9.905, 22.381], [7.324, 4.806, 24.566], [7.34, 4.816, 22.224], [4.48, 10.041, 26.586], [1.621, 7.686, 20.626], [9.727, 10.049, 26.578], [8.577, 1.298, 26.149], [7.32, 1.299, 24.564], [3.55, 1.54, 20.692], [8.367, 7.0, 21.454], [10.049, 1.302, 24.765], [4.794, 1.292, 24.764], [3.433, 9.565, 19.267], [6.432, 4.076, 16.11], [4.799, 4.795, 24.773], [3.329, 8.29, 26.161], [6.458, 3.081, 22.939], [4.293, 10.123, 17.49], [8.577, 4.798, 26.152], [1.326, 8.848, 19.0], [5.911, 10.044, 25.053], [0.856, 1.953, 21.907], [8.857, 1.971, 21.637], [10.378, 5.161, 19.585], [2.074, 1.303, 24.576], [4.797, 8.292, 24.77], [1.16, 5.27, 16.811], [7.287, 6.55, 26.532], [0.898, 10.487, 19.938], [0.668, 6.549, 25.061], [5.916, 6.545, 25.058], [3.332, 4.792, 26.166], [2.59, 1.138, 22.496], [3.509, 9.805, 22.057], [10.038, 5.242, 14.551], [6.244, 1.249, 20.732], [10.362, 3.538, 21.043], [7.267, 2.177, 17.68], [7.868, 8.948, 19.162], [4.787, 8.603, 16.286], [7.526, 4.872, 13.328], [3.658, 2.932, 19.417], [6.083, 6.493, 17.85], [4.22, 0.786, 15.777], [2.762, 7.411, 18.03], [4.142, 4.14, 20.742], [4.276, 1.666, 18.289], [6.484, 0.817, 12.63], [0.595, 0.182, 14.477], [7.859, 8.53, 17.259], [6.367, 9.981, 14.755], [7.366, 3.936, 20.421], [7.144, 2.842, 13.476], [1.799, 6.926, 16.628], [8.322, 7.391, 14.379], [2.007, 10.186, 17.168], [8.576, 0.183, 19.732], [0.124, 3.935, 17.931], [5.039, 0.669, 14.183], [10.2, 6.691, 12.151], [5.936, 10.029, 18.609], [6.281, 6.47, 22.917], [0.422, 9.384, 12.072], [1.973, 3.266, 19.032], [8.136, 2.402, 15.11], [0.84, 2.333, 16.609], [5.281, 5.306, 16.897], [9.331, 4.775, 22.192], [4.054, 6.798, 14.268], [3.649, 5.757, 16.171], [0.706, 0.597, 16.284], [5.274, 2.502, 14.018], [5.838, 6.426, 15.173], [1.43, 4.694, 21.611], [8.977, 6.011, 13.479], [2.235, 7.524, 14.95], [6.709, 8.246, 15.735], [9.753, 0.128, 17.018]]}, "structure_after_r2SCAN": {"cell_angstrom": [10.5, 10.5, 32.0], "elements": "Si O O Si O O O O O O O O O O Si O O O O Si O Si O Si O O O Si O O Si O Si Si O O O O O Si O O Si Si Si Si Si O O O O O O Si Si O O O Si Si Si Si O O O O O O Si Si O O O O Hf O O Hf Hf O O Hf O O O O O Hf Hf O O Hf Hf O O Hf O O O O O Hf O O O Hf Hf Hf O O Hf O O O Hf O O O O O O O O Hf O Hf Hf Hf Hf O O O O O O O O Hf Hf Hf Hf O O O Zr O Zr O O W O O O O O O O O O O Zr W O O O Zr W O O O O O O O W O Zr O W O O O W O Zr O", "tags": "100111110011010010000000101011011001100100010100000110010011110011111001221221222221111112221121211121212221121212221122112211212111221212221111111111111111111111111111111111111111111111", "positions_angstrom": [[5.599, 5.285, 10.047], [6.033, 1.217, 6.449], [3.886, 8.082, 8.765], [3.279, 4.18, 11.954], [3.788, -0.174, 13.197], [9.47, 4.303, 11.735], [0.033, 0.062, 9.739], [7.004, 4.547, 10.425], [4.447, 2.524, 8.175], [1.002, 2.716, 5.412], [3.125, 2.576, 12.33], [7.815, 2.344, 11.61], [8.086, 0.843, 8.134], [1.461, 8.127, 9.901], [3.244, 1.565, 8.705], [6.092, 9.52, 7.981], [1.754, 4.698, 11.592], [9.304, 9.105, 8.183], [6.905, 5.936, 6.177], [1.547, 9.244, 6.016], [5.449, 5.414, 8.428], [9.769, 4.477, 8.644], [0.288, 3.91, 7.544], [2.596, 6.413, 6.139], [4.331, 3.583, 18.184], [10.462, 9.365, 5.736], [8.065, 10.257, 10.46], [6.982, 0.121, 7.151], [3.78, 4.98, 13.239], [4.333, 4.494, 10.723], [2.14, 1.703, 6.027], [0.815, 1.346, 12.306], [5.663, 8.091, 11.578], [4.805, 9.402, 8.952], [7.857, 9.764, 6.083], [9.038, 3.271, 9.413], [4.796, 7.712, 12.892], [8.753, 5.523, 7.954], [1.642, 5.239, 5.541], [2.262, 1.458, 11.499], [5.622, 3.816, 6.276], [9.032, 7.354, 6.12], [8.516, 5.862, 6.39], [7.637, 10.144, 12.027], [4.952, 2.414, 6.625], [0.035, 0.026, 12.91], [9.152, 8.893, 6.548], [4.192, 6.049, 6.119], [2.104, 0.169, 5.475], [2.278, 7.878, 5.434], [9.487, 4.816, 5.529], [2.556, 2.14, 10.038], [2.4, -0.101, 10.957], [5.515, 5.344, 6.792], [2.284, 7.912, 8.516], [5.216, 9.295, 10.533], [2.138, 6.531, 7.694], [2.01, 1.713, 7.663], [9.0, 10.379, 9.154], [1.058, 9.559, 10.567], [0.287, 5.255, 11.295], [8.256, 3.604, 10.791], [3.814, 0.082, 8.543], [1.738, 9.137, 7.619], [0.094, 5.401, 9.712], [8.927, 0.1, 12.946], [5.782, 6.758, 10.668], [7.125, 8.598, 12.129], [7.67, 2.614, 16.549], [0.465, 4.179, 5.954], [3.65, 2.209, 5.677], [8.865, 3.536, 17.086], [7.117, 9.175, 26.536], [1.869, 2.164, 26.553], [6.992, 7.423, 22.447], [1.869, 9.169, 26.541], [4.312, 5.661, 26.602], [2.144, 7.305, 22.496], [5.741, 2.164, 25.061], [9.556, 2.168, 26.599], [7.116, 2.172, 26.529], [0.496, 9.17, 25.069], [9.558, 5.671, 26.593], [3.351, 5.812, 22.73], [9.712, 7.476, 19.723], [6.107, 7.87, 20.678], [3.242, 1.967, 23.101], [4.734, 9.371, 20.487], [10.121, 5.857, 21.065], [1.868, 5.671, 26.551], [4.312, 2.159, 26.597], [0.498, 2.171, 25.078], [2.991, 3.857, 22.567], [0.317, 7.178, 17.208], [9.881, 3.919, 24.784], [9.934, -0.588, 21.362], [1.905, 7.417, 24.589], [0.788, 9.158, 22.854], [5.849, 9.202, 22.947], [9.61, 1.863, 19.29], [7.153, 7.419, 24.584], [7.616, 1.298, 19.527], [9.88, 7.42, 24.778], [0.45, 6.11, 22.897], [1.908, 3.922, 24.596], [8.411, 7.42, 26.166], [3.161, 0.412, 26.174], [7.038, 0.316, 22.516], [8.359, 9.042, 22.365], [7.155, 3.927, 24.58], [7.108, 3.92, 22.204], [4.312, 9.162, 26.6], [1.477, 6.883, 20.624], [9.558, 9.17, 26.592], [8.408, 0.419, 26.163], [7.152, 0.42, 24.578], [3.364, 0.774, 20.722], [8.155, 6.27, 21.324], [9.88, 0.422, 24.779], [4.625, 0.412, 24.778], [3.27, 8.877, 19.208], [6.381, 3.606, 16.301], [4.63, 3.916, 24.786], [3.16, 7.411, 26.175], [6.283, 2.204, 22.952], [4.155, 9.49, 17.455], [8.408, 3.919, 26.166], [1.211, 8.078, 19.01], [5.742, 9.165, 25.067], [0.643, 1.098, 21.981], [8.683, 1.108, 21.617], [10.277, 4.384, 19.671], [1.905, 0.424, 24.59], [4.628, 7.413, 24.784], [1.174, 4.482, 16.855], [7.118, 5.67, 26.545], [0.77, 9.719, 19.95], [0.499, 5.67, 25.074], [5.747, 5.666, 25.072], [3.164, 3.912, 26.18], [2.397, 0.298, 22.5], [3.337, 8.969, 22.034], [9.998, 5.008, 14.701], [6.096, 0.406, 20.734], [10.182, 2.712, 21.1], [7.221, 1.509, 17.614], [7.696, 8.057, 19.225], [4.63, 8.093, 16.075], [7.555, 4.539, 13.414], [3.544, 2.192, 19.503], [5.798, 5.903, 18.108], [4.05, 0.31, 15.845], [2.655, 6.718, 18.016], [4.054, 3.36, 20.834], [4.273, 0.983, 18.381], [6.465, 0.569, 12.693], [0.594, -0.212, 14.426], [7.734, 7.756, 17.296], [6.335, 9.652, 14.858], [7.158, 3.057, 20.4], [7.076, 2.508, 13.479], [1.686, 6.19, 16.626], [8.252, 7.108, 14.311], [1.88, 9.455, 17.122], [8.402, -0.666, 19.706], [0.049, 3.229, 18.002], [4.991, 0.325, 14.314], [10.289, 6.446, 12.303], [5.778, 9.243, 18.566], [6.123, 5.597, 22.913], [0.368, 9.235, 11.996], [1.844, 2.49, 19.145], [8.068, 2.02, 15.091], [0.746, 1.635, 16.719], [5.122, 4.738, 17.043], [9.091, 3.981, 22.175], [4.076, 6.557, 14.409], [3.604, 5.224, 16.13], [0.611, -0.065, 16.269], [5.25, 2.154, 14.192], [5.843, 5.994, 15.302], [1.272, 3.777, 21.73], [8.986, 5.689, 13.522], [2.107, 6.916, 14.999], [6.714, 7.804, 15.672], [9.616, -0.587, 16.876]]}, "run_times": ["melt and quench of 2 cells with the learned potential PET-MAD, 64 runs (186 atoms): 4,592 to 6,851 s each on 4 vCPUs (AMD EPYC).", "r²SCAN relaxation, 128 runs (186 atoms): 148 to 1,033 s each on 16 vCPUs (AMD EPYC, Intel Xeon).", "HSE06 single point, 4 runs (186 atoms): 611 to 1,264 s each on 16 vCPUs (AMD EPYC, Intel Xeon)."]}